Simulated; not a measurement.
{"material": "A free film of antipolar orthorhombic (Pbca) HfO2 with (011) faces, 3 layers of cations thick, at its crystal's own lattice, bare", "series": ["A free film of antipolar orthorhombic (Pbca) HfO2 with (011) faces, at its crystal's own lattice, bare. What changes is the thickness.", "A free film of HfO2 with faces that come from the fluorite cube's {110}, 3 layers of cations thick, at its crystal's own lattice, bare. What changes is the phase and its face.", "A free film of a compound in the phase antipolar orthorhombic (Pbca) with (011) faces, 3 layers of cations thick, at its crystal's own lattice, bare. What changes is the compound."], "method": "Plane-wave PAW DFT in VASP 6.6.1, with static nuclei and a 600 eV cutoff, on a neutral periodic film of Hf12O24 with 14 Å of vacuum and a dipole correction. It was cut from the crystal's r²SCAN+rVV10 structure (indexed on a cell of 9.976, 5.215 and 5.042 Å at 90.0°, 90.0° and 90.0°), with a face of 7.254 × 9.976 Å at 90.0°. Energies are on a 1×1 k-mesh that is shifted off Γ. Levels are on a 2×2 one with Γ, which can miss a band's edge, and so are HSE06's energies, as differences from r²SCAN+rVV10's. One-shot HSE06 is HSE06's energy and levels on r²SCAN+rVV10's orbitals, without self-consistency. There is no vibrational energy, substrate or electrode. The learned potential PET-MAD, with an electrostatic term of ours, relaxed 1404 arrangements of a face on 4 cuts of the crystal, with the inside held, and then 105 whole films. It also relaxed 25 starts made from the forms that like films take at another thickness or strain, in a smaller cell or in a like compound. With steps from PET-MAD, r²SCAN+rVV10 relaxed 9 structures, and this is the lowest that keeps the phase. The others ended +0.15, -0.23, +0.39, -0.97, -0.97, +2.23, -2.23 and -2.38 eV from it. One that only DFT keeps may have little or no barrier against leaving its phase. No larger cell was searched, and no other phase unless this film or a like one fell into it. Every atom was free, with no symmetry. The other functionals' values are single points on that structure and on its crystal's. By our own marks, a film keeps its phase if at most a twentieth of its middle layers' bonds break, as few are new, and as vectors they lie within 0.35 Å of the crystal's on average. A bond that moves by over 1.2 Å counts as broken.", "known_errors": ["r²SCAN+rVV10's bare surface energies, as means over Wulff shapes, against 17 measured on oxides, nearly all by calorimetry on powders: 28% off on average (our mark is 25%), and 7 are too large in size; the changes between them are 79% off (mark 50%), and 37 of 49 go the right way. This missed our marks. The measurements disagree too: monoclinic ZrO2 has 3.45 J/m² by its heat of solution (Radha et al., 2009), and 1.93 by that of adsorbing water (Drazin and Castro, 2015).", "r²SCAN+rVV10's shifts of the outer atoms, against 18 from diffraction on TiO2, Al2O3, MgO and ZnO: 64% off on average (our mark is 40%), and 12 are too large in size; 16 of 18 have the right sign. This missed our marks.", "The crystals' ionisation energies in HSE06, one-shot or self-consistent, against 9 from photoemission on oxides and GaN: 7% off on average (our mark is 10%), and 3 are too large in size; the changes between them are 71% off (mark 50%), and 24 of 27 go the right way. This missed our marks.", "A search with twice the effort, from another seed, found a lower form, by over 0.02 J/m², in 0 of 40 bare films that keep their phase. The largest gain was 0.00 J/m², or 0% of their mean surface energy.", "The records give the forms so found, but a film with no such start may have missed as much.", "In PBEsol, Quantum ESPRESSO's energies for each area differ from VASP's by 1.1% on average, in 82 of our bare films.", "On average over the 348 of our bare HfO2 films that had both, one-shot HSE06 differs from self-consistent HSE06 by 0.3% in the energy for each area, +0.05 eV (+0.6%) in the ionisation energy and +0.13 eV (+2.5%) in the gap.", "Another code, our DFT code, with its own PAW files, puts the polar, antipolar and tetragonal crystals' r²SCAN+rVV10 energies over the monoclinic's within 2.1 meV per cation of VASP's, and within 3.5%."], "doubts": ["Some of these results are doubtful; see the notes after them."], "thickness_at_the_crystal's_density_nm": 0.54, "r²SCAN+rVV10_phase": "Of the 34 bonds that its middle has as cut, it has broken 0, and it has made 0 new. As vectors they lie 0.31 Å from the crystal's. The coordination there is 5.6. So it keeps its phase. It is only metastable, as another film that was found lies 2.38 eV a cell (198 meV per cation) lower in r²SCAN+rVV10, at the same lattice. Of the 34 bonds that that one's middle has as cut, it has broken 4, and it has made 4 new. As vectors they lie 0.98 Å from the crystal's. The coordination there is 5.7. So it has left its phase, as it was cut.", "energies": {"about": "The film's energy over that of its crystal, for the area of its two faces, so it's their mean.", "surface_energy_J_per_m2": {"r²SCAN+rVV10": 1.947, "r²SCAN": 1.689, "PBEsol": 1.569, "LDA": 1.816, "one-shot HSE06": 1.522, "HSE06": 1.516, "spread_as_percent_of_the_main_value": 22}, "the_compound's_usual_phase": "monoclinic (P2₁/c)", "the_film's_energy_over_that_phase's_crystal_meV_per_cation": {"r²SCAN+rVV10": 1490.0, "r²SCAN": 1315.4, "PBEsol": 1223.8, "LDA": 1395.9, "one-shot HSE06": 1202.4, "HSE06": 1199.0}, "its_own_crystal's_part_of_that_meV_per_cation": {"r²SCAN+rVV10": 24.0, "r²SCAN": 44.1, "PBEsol": 42.3, "LDA": 28.9, "one-shot HSE06": 56.9, "HSE06": 57.8}}, "r²SCAN+rVV10_stress": {"about": "The film's stress beyond its crystal's, as the mean of its two faces. It's positive where a face would shrink, and x is along the cell's first axis.", "surface_stress_N_per_m": {"xx": 2.81, "yy": -1.09, "xy": 0.27}}, "levels_eV": {"the_top's_vacuum_over_the_bottom's": {"r²SCAN+rVV10": 0.25, "r²SCAN": 0.25, "PBEsol": 0.24, "LDA": 0.24, "HSE06": 0.25}, "about_the_edges": "Against the vacuum beside each face. The film's own edges are its last filled and first empty levels, wherever in the film they lie. The crystal's edges are those of the bulk, placed by the mean potential at the middle layers' cations, so they leave out surface states and confinement.", "the_film's_own_edges": {"r²SCAN+rVV10": {"top": {"ionisation_energy": 6.77, "electron_affinity": 2.83}, "bottom": {"ionisation_energy": 6.52, "electron_affinity": 2.58}, "gap": 3.94}, "one-shot HSE06": {"top": {"ionisation_energy": 7.54, "electron_affinity": 2.49}, "bottom": {"ionisation_energy": 7.29, "electron_affinity": 2.24}, "gap": 5.05}, "HSE06": {"top": {"ionisation_energy": 7.51, "electron_affinity": 2.57}, "bottom": {"ionisation_energy": 7.25, "electron_affinity": 2.32}, "gap": 4.93}}, "the_crystal's_edges": {"r²SCAN+rVV10": {"top": {"ionisation_energy": 6.91, "electron_affinity": 2.09}, "bottom": {"ionisation_energy": 6.65, "electron_affinity": 1.84}, "gap": 4.82}, "one-shot HSE06": {"top": {"ionisation_energy": 7.66, "electron_affinity": 1.6}, "bottom": {"ionisation_energy": 7.41, "electron_affinity": 1.35}, "gap": 6.06}, "HSE06": {"top": {"ionisation_energy": 7.63, "electron_affinity": 1.66}, "bottom": {"ionisation_energy": 7.37, "electron_affinity": 1.41}, "gap": 5.96}}}, "r²SCAN+rVV10_structure": {"about": "Coordinations are Hoppe's effective ones, with their weighted bond lengths. An anion's charge is Bader's, with its hydrogens'. A face's anions are those down to 1.2 Å under its outer layer of cations.", "space_group_within_0.05_A": "P1", "its_cut_leaves_two_like_faces": false, "the_crystal": {"coordination": 6.9, "bond_A": 2.132, "bader_charge_e": 2.66, "anions": ["8 O on 3 cations at 2.10 Å, -1.33 e", "8 O on 4 cations at 2.17 Å, -1.34 e"]}, "layers_of_cations_from_the_top": {"coordination": [5.1, 5.6, 5.6], "bond_A": [2.067, 2.071, 2.094], "bader_charge_e": [2.6, 2.59, 2.6]}, "each_face's_anions_and_any_foreign_ones_inside": {"top": ["3 O on 2 cations at 1.98 Å, -1.25 e", "6 O on 3 cations at 2.13 Å, -1.31 e", "1 O on 4 cations at 2.17 Å, -1.35 e"], "bottom": ["3 O on 2 cations at 1.98 Å, -1.26 e", "7 O on 3 cations at 2.11 Å, -1.30 e", "1 O on 4 cations at 2.20 Å, -1.31 e"]}, "cell_A": [[7.254, 0.0, 0.0], [0.0, 9.976, 0.0], [0.0, 0.0, 21.0]], "fractional_positions": {"O": "0.0018 0.4014 0.6660; 0.3669 0.2352 0.6361; 0.4909 0.5108 0.6182; 0.8833 0.6103 0.5961; 0.7428 0.2348 0.5928; 0.1904 0.0357 0.5580; 0.7093 0.0000 0.5487; 0.0918 0.3019 0.5436; 0.2201 0.5286 0.5359; 0.4413 0.7986 0.5335; 0.7148 0.4650 0.5230; 0.4578 0.2963 0.5055; 0.4490 0.0556 0.4743; 0.7136 0.7042 0.4725; 0.1077 0.7320 0.4664; 0.9682 0.9719 0.4617; 0.8329 0.2051 0.4585; 0.4422 0.5014 0.4385; 0.9598 0.4539 0.4341; 0.1863 0.2034 0.4149; 0.4113 0.8741 0.4084; 0.7010 0.0030 0.3755; 0.5532 0.2554 0.3695; 0.1687 0.0257 0.3340", "Hf": "0.7630 0.4371 0.6187; 0.2296 0.3971 0.6170; 0.4881 0.1406 0.5642; 0.9390 0.1249 0.5404; 0.4874 0.6011 0.5251; 0.9414 0.6042 0.5036; 0.2402 0.8935 0.4864; 0.6562 0.9001 0.4632; 0.2168 0.3770 0.4605; 0.6683 0.3630 0.4381; 0.9566 0.0853 0.3848; 0.4109 0.0787 0.3775"}}, "notes_on_the_results": {"doubts": ["Any faces with which it leaves its phase are passed over, so its faces needn't be those that it has at other thicknesses.", "It was cut through a plane of cations, which left at least one face grooved or stepped, with its outer plane only partly filled. Its layers here are equal groups of cations in order of their heights as cut, and one may span two planes. It's so thin that our marks say little about its phase.", "No barrier towards the lower film was calculated, so this one may only rest on a shoulder on the way there."]}, "run_times": ["a crystal's r²SCAN+rVV10 relaxation in VASP, with steps from PET-MAD, 3 runs (12 to 24 atoms): 415 to 482 s each on 16 vCPUs (AMD EPYC).", "a search of the faces with the learned potential PET-MAD, 5 runs (36 atoms): 232 to 441 s each on 16 vCPUs (AMD EPYC, Intel Xeon).", "a film's r²SCAN+rVV10 relaxation in VASP, with steps from PET-MAD, 11 runs (36 atoms): 327 to 2,205 s each on 16 vCPUs (AMD EPYC, Intel Xeon).", "relaxations with the learned potential PET-MAD, 4 runs (36 atoms): 50 to 93 s each on 8 vCPUs (AMD EPYC, Intel Xeon).", "a film's single points in VASP, in r²SCAN+rVV10, r²SCAN, PBEsol and the LDA, with Bader's charges by critic2 (36 atoms): 401 s on 16 vCPUs (Intel Xeon).", "a film's one-shot HSE06 single point in VASP, after one in r²SCAN+rVV10 (36 atoms): 772 s on 16 vCPUs (AMD EPYC).", "a film's HSE06 single point in VASP, after one in r²SCAN+rVV10 (36 atoms): 2,473 s on 32 vCPUs (AMD EPYC).", "a crystal's single points in VASP, in r²SCAN+rVV10, r²SCAN, PBEsol and the LDA, with Bader's charges by critic2 (24 atoms): 398 s on 8 vCPUs (AMD EPYC).", "a crystal's one-shot HSE06 single point in VASP, after one in r²SCAN+rVV10, 2 runs (24 atoms): 238 to 524 s each on 16 vCPUs (AMD EPYC, Intel Xeon).", "a crystal's HSE06 single point in VASP, after one in r²SCAN+rVV10, 3 runs (12 to 24 atoms): 583 to 4,546 s each on 32 vCPUs (AMD EPYC).", "a crystal's single points in VASP, in r²SCAN+rVV10, r²SCAN, PBEsol and the LDA, with Bader's charges by critic2, 2 runs (12 to 24 atoms): 176 to 325 s each on 16 vCPUs (AMD EPYC).", "a crystal's one-shot HSE06 single point in VASP, after one in r²SCAN+rVV10 (12 atoms): 135 s on 8 vCPUs (AMD EPYC).", "a crystal's r²SCAN+rVV10 relaxation in VASP, with steps from PET-MAD, 6 runs (12 atoms): 264 to 519 s each on 8 vCPUs (AMD EPYC)."]}